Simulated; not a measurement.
{"formula": "Mg3Zn4Ga4", "space_group": "Immm", "property": "orbital make-up of the electronic states", "method": {"name": "r²SCAN, with Löwdin's projections of the states", "program": "our DFT code", "known_error": "In our tests on 61 crystals, our DFT code and VASP agreed within 0.05 eV on a centre and 1 point on a share nine times in ten, but another choice of orbitals often changes a share by 10 to 60% of itself, and typically moves a centre by 0.1 eV, or by 0.3 for an early metal's d and 0.7 for a metal's p."}, "notes": ["Our DFT code projects the states on free atoms' orbitals, made orthogonal by Löwdin's method, and our own script averages over energy, so counts and shares are approximate.", "A shell's centre is the mean energy of the middle 80% of its filled states, over all its element's atoms, and its marks are the means around their 10% and 90% points. Its count includes its share of the bonds, so a formally empty shell has one too.", "In our tests against measurement (in arXiv:1505.05245 and arXiv:2007.11150), r²SCAN put the d states of Zn and Cd 1.6 to 3.2 eV too high.", "Energies are from the Fermi level, and states are counted down to −17 eV. A shell may have gaps between its marks, so its centre is a mean and needn't be a level. Weight in a distant band can pull a mark far out, and the centre too.", "Densities of states are of both spins, and are converged to about 5%, except beside narrow peaks and in dips. Those at the Fermi level are averaged over about 0.1 eV, so beside a steep edge they take in its tail."], "caution": "Some of these results are doubtful; see the notes after them.", "values": {"filled_shells": {"Zn 3d": {"electrons_per_atom": 10.0, "centre_eV": -7.97, "lower_mark_eV": -8.3, "upper_mark_eV": -7.6}, "Ga 4s": {"electrons_per_atom": 1.5, "centre_eV": -6.84, "lower_mark_eV": -9.8, "upper_mark_eV": -2.3}, "Ga 4p": {"electrons_per_atom": 3.3, "centre_eV": -3.38, "lower_mark_eV": -7.6, "upper_mark_eV": -0.8}}, "states_at_the_fermi_level_per_eV_per_atom": 0.25, "mean_states_per_eV_per_atom_in_ranges_from_the_fermi_level": {"−1.5 to 0 eV": 0.27, "−0.3 to 0 eV": 0.24, "0 to 0.3 eV": 0.25, "0 to 1.5 eV": 0.3}, "shares_at_the_fermi_level_percent": {"Ga 4p": 48, "Ga 4s": 10, "Zn 3d": 2, "the rest": 40}, "states_at_the_fermi_level_per_eV_per_atom_of_its_element": {"Zn 3d": 0.011, "Ga 4s": 0.07, "Ga 4p": 0.34}}, "structure": {"cell": {"a": 3.364, "b": 4.264, "c": 26.56}, "sites": [["Mg", "2a", 0, 0, 0], ["Mg", "4j", 0.5, 0, 0.3605], ["Zn", "4i", 0, 0, 0.2611], ["Zn", "4j", 0.5, 0, 0.0927], ["Ga", "4i", 0, 0, 0.4529], ["Ga", "4j", 0.5, 0, 0.185]], "relaxed_in": "r²SCAN", "starting_structure": "a calculated one from the Alexandria database"}, "ground_state": {"method": "r²SCAN", "program": "our DFT code", "energy_above_hull_meV_per_atom": 54, "magnetic_order": "none"}, "notes_on_the_results": {"notes": ["Within 1.5 eV of the Fermi level the density of states, per eV and atom and averaged over about 0.1 eV, is highest (0.36) at the upper end of that range. Within 1.5 eV of the Fermi level it is lowest (0.23) at −0.20 eV.", "The rest of the states lies in shells that aren't named, such as most elements' outer s, or in no orbital, as between the atoms. At the Fermi level it is so large that the named shells are a poor description. Most metals' empty p shells aren't projected on, so their neighbours' counts and shares take in part of that weight."]}, "run_times": {"this_property": ["Our DFT code, r²SCAN single point with density of states (11 atoms, 11×11×11 k-mesh, 20×20×20 k-mesh for the density of states): 79 s on 16 vCPUs (AMD EPYC)."]}}